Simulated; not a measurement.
{"formula": "Hg4MnTe5", "space_group": "I-4", "property": "effective masses", "method": {"name": "r²SCAN+rVV10 without spin–orbit coupling or phonons, as the bare bands' conductivity masses, averaged over each edge's carriers at 300 K", "program": "The DFT code and BoltzTraP2 26.3.1", "known_error": "We have no test on magnets, whose masses depend strongly on the functional."}, "notes": ["A carrier's mass is the harmonic mean over directions.", "The distance to the next band is the least at one k-point, among the states within 0.1 eV of the edge.", "Spin–orbit coupling splits a degenerate valence top, and can make the holes' density-of-states mass lighter.", "The moments are held in their order, which a real crystal may have lost at 300 K. Another order, even of nearly the same energy, can halve or double a heavy mass.", "The remaining notes are on the crystal's structure and ground state.", "The ground state's band edges weren't searched for again with spin–orbit coupling, so its gap with that may be too wide. The ground state's two gaps alone don't show whether spin–orbit coupling has inverted the bands.", "r²SCAN+rVV10 can choose the wrong magnetic order, or give one to a crystal that really has none."], "caution": "Some of these results are doubtful; see the notes after them.", "structure": {"cell": {"a": 10.235, "c": 6.471}, "sites": [["Hg", "8g", 0.0994, 0.2975, 0.5013], ["Mn", "2a", 0, 0, 0], ["Te", "2c", 0, 0.5, 0.25], ["Te", "8g", 0.0969, 0.8056, 0.7599]], "relaxed_in": "r²SCAN+rVV10", "starting_structure": "a calculated one, made by putting other elements into a structure from the Materials Project or the Crystallography Open Database and relaxing it with the learned potential PET-OMat"}, "values": {"electron_mass_mₑ": 0.048, "electron_masses_by_direction_mₑ": {"in the ab plane": 0.047, "along c": 0.049}, "electron_density_of_states_mass_mₑ": 0.04, "effective_density_of_conduction_states_at_300_K_per_cm3": 2e+17, "distance_to_the_next_conduction_band_of_its_spin_eV": 1.18, "hole_mass_mₑ": 0.75, "hole_masses_by_direction_mₑ": {"in the ab plane": 0.81, "along c": 0.65}, "hole_density_of_states_mass_mₑ": 1.8, "effective_density_of_valence_states_at_300_K_per_cm3": 6.2e+19, "distance_to_the_next_valence_band_of_its_spin_eV": 0.0}, "ground_state": {"method": "r²SCAN+rVV10", "program": "dft", "energy_above_hull_meV_per_atom": 9, "magnetic_order": "antiferromagnetic"}, "notes_on_the_results": {"notes": ["Spin–orbit coupling, which is left out, takes much of r²SCAN+rVV10's gap, so the real masses may be far from these, and even several times lighter.", "Two bands of one spin meet at the valence top, to within 5 meV.", "The gap of these bands, 0.27 eV, is well under HSE06's, 0.69, so a light band's mass is probably too light.", "The real crystal may be a metal, without these band edges.", "The magnetic cell is twice as large as the crystal's primitive cell. That folds the bands, so the next band can be the same one, brought from another wavevector.", "The remaining notes are on the crystal's structure and ground state.", "Calculated moments can open a gap as narrow as this crystal's in one that is really a metal, as r²SCAN's do in TaSe₂, though a real gap may also be wider."]}, "run_times": {"this_property": ["r²SCAN+rVV10 single point with band energies, 6 runs (20 atoms, 128 k-points, spin-polarised): from 1.7 min (bands at 15 k-points) to 9.9 min (bands at 320 k-points) on 16 vCPUs, summing to 31 min.", "BoltzTraP2, band interpolation and Boltzmann transport (20 atoms, 8 bands, 616 irreducible k-points): 7 s on 4 vCPUs (Intel Xeon).", "Together these used 8.3 vCPU-hours."]}}